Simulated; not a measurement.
{"formula": "SrV2O6", "space_group": "P-31m", "property": "relaxed structure and formation energy", "method": {"name": "r²SCAN", "program": "dft", "known_error": "On oxides and halides in our tests, it missed measured formation enthalpies by 0.07 eV per atom and volumes by 1% on average. Its competing phases and elements may have used any of our builds. Put on one zero, their energies agreed within 0.13 meV per atom in nine of ten, but about one magnetic run in fifty ended in another state."}, "notes": ["A learned potential took the relaxation's first steps, and DFT finished it. No distortion of lower symmetry was looked for, except any that an order of spins or orbitals brings, so the crystal may be unstable against one.", "The hull is built from a list of measured and predicted phases of these elements, in the same method. Most of those were relaxed by a learned potential and then loosely by DFT, which in a few left the potential's cell as it was.", "In our tests the cohesive energies of 22 transition metals missed by 0.4 eV per atom on average, and a compound carries its elements' errors in proportion.", "The formation energy is relative to fcc Sr (ferromagnetic in r²SCAN, unlike the real metal; the moments lower that metal by about 8 meV per Sr atom), bcc V and O₂ molecules.", "The gap in r²SCAN is typically 20 to 30% too narrow, by our tests."], "values": {"formation_energy_eV_per_atom": -2.74, "energy_above_hull_meV_per_atom": 80, "cohesive_energy_eV_per_atom": 5.87, "band_gap_eV": 1.93, "gap_is_direct": false, "least_direct_gap_eV": 1.99, "density_g_per_cm3": 4.15, "volume_Å3_per_atom": 12.69, "magnetic_order": "none", "dimensions_of_bonding": 3, "is_polar": false, "nearest_neighbours_Å": {"V–O": 1.86, "Sr–O": 2.54}, "neighbours": {"Sr": "6 O at 2.54 Å [SrO₆ octahedron, angles 85 to 95°; 6 more O at 3.40 Å]", "V": "6 O at 1.86 Å [VO₆ octahedron, angles 79 to 103°]", "O": "2 V at 1.86 Å (101° apart) and 1 Sr at 2.54 Å"}, "shortest_distances_of_other_pairs_Å": {"V–V": 2.87, "Sr–V": 3.92}, "lowest_mixture_of_other_formulas": [{"formula": "Sr2V2O7", "space_group": "P4_1", "share_of_atoms": 0.611, "formation_energy_eV_per_atom": -3.033}, {"formula": "V2O5", "space_group": "P4/n", "share_of_atoms": 0.389, "formation_energy_eV_per_atom": -2.478, "structure_is_from": "our own calculations"}], "energy_above_that_mixture_meV_per_atom": 77}, "measured": ["Measured on SrV2O6 (Pnma): volume 12.49 Å³/atom (diffraction)."], "structure": {"cell": {"a": 4.973, "c": 5.33}, "sites": [["Sr", "1a", 0, 0, 0], ["V", "2d", "1/3", "2/3", 0.5], ["O", "6k", 0.3969, 0, 0.2993]], "relaxed_in": "r²SCAN", "before_relaxation": {"source": "a calculated one from the Open Quantum Materials Database", "space_group": "P-31m", "cell": {"a": 4.997, "c": 5.179}, "sites": [["Sr", "1a", 0, 0, 0], ["V", "2d", "1/3", "2/3", 0.5], ["O", "6k", 0.392, 0, 0.2932]]}}, "notes_on_the_results": {"notes": ["Through its 6 O, Sr shares corners with 12 V. Through its 6 O, V shares edges with 3 V, and corners with 6 Sr.", "The crystal lies 80 meV per atom above another structure of this formula, a measured one (COD 1540209) in space group Pnma. That structure has a formation energy of −2.821 eV per atom and 12.5 Å³ per atom, and is listed with 36 atoms in its primitive cell. On its own mesh of k-points, that structure's gap is 3.1 eV in r²SCAN.", "The V₂O₅ in the mixture lies 12 meV per atom below a measured form, which is in space group Pmmn (COD 2020756).", "No moments survive from a start with parallel spins.", "The band gap is indirect, from Γ to a point near k = (0.67, −0.33, 0.33). The least direct gap lies at a point near k = (0.67, −0.33, 0.09). Here k is in the reciprocal axes of the conventional cell."]}, "run_times": {"relaxation_and_ground_state": ["The learned potential PET-OMat, first guess at the structure, which DFT may not use (9 atoms): 9 s on 4 vCPUs (Intel Xeon).", "r²SCAN single point, 2 runs (9 atoms): 11 s (96 k-points, spin-polarised) and 12 s (448 k-points) on 4 vCPUs (AMD EPYC).", "r²SCAN relaxation (9 atoms, 96 k-points, 6 steps): 11 s on 4 vCPUs (AMD EPYC).", "r²SCAN single point with band energies, 2 runs (9 atoms, 96 k-points): 7 s (bands at 15 k-points) and 11 s (bands at 96 k-points) on 4 vCPUs (AMD EPYC).", "Together these used 4.1 vCPU-minutes."]}}